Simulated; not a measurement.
{"formula": "EuBr2", "space_group": "P4/n", "property": "orbital make-up of the electronic states", "method": {"name": "r²SCAN+rVV10, with Löwdin's projections of the states", "program": "our DFT code", "known_error": "In our tests on 61 crystals, our DFT code and VASP agreed within 0.05 eV on a centre and 1 point on a share nine times in ten, but another choice of orbitals often changes a share by 10 to 60% of itself, and typically moves a centre by 0.1 eV, or by 0.3 for an early metal's d and 0.7 for a metal's p."}, "notes": ["Our DFT code projects the states on free atoms' orbitals, made orthogonal by Löwdin's method, and our own script averages over energy, so counts and shares are approximate.", "A shell's centre is the mean energy of the middle 80% of its filled states, over all its element's atoms, and its marks are the means around their 10% and 90% points. Its count includes its share of the bonds, so a formally empty shell has one too.", "Energies are from the valence-band top, and states are counted down to −12 eV, or −17 for Eu 5d and Br 4p. A shell may have gaps between its marks, so its centre is a mean and needn't be a level. Weight in a distant band can pull a mark far out, and the centre too.", "The shares of the highest filled and the lowest empty state are means over any states that are degenerate with them. Those within 0.3 eV can differ, since a flatter band nearby can outweigh that state.", "The rest of the states lies in shells that aren't named, such as most elements' outer s, or in no orbital, as between the atoms. Most metals' empty p shells aren't projected on, so their neighbours' counts and shares take in part of that weight.", "The d shell of Eu is wide enough to take in part of the neighbours' states, so its weight in the filled states can be too high.", "These states are calculated without spin–orbit coupling, which would split Br 4p and Eu 4f.", "The remaining notes are on the crystal's structure and ground state.", "r²SCAN can make the volume of a compound of divalent Eu 5% too small.", "Going by its formulas, the lowest mixture of competing phases holds more trivalent Eu than the crystal does. r²SCAN binds that ion too weakly, and so puts the crystal too low against that mixture, by up to about 40 meV per atom.", "r²SCAN puts europium's filled 4f states too high, so the real gap may be much wider than r²SCAN's.", "r²SCAN+rVV10 can choose the wrong magnetic order, or give one to a crystal that really has none."], "structure": {"origin_choice": 2, "cell": {"a": 11.449, "c": 6.991}, "sites": [["Eu", "2c", 0.25, 0.25, 0.1365], ["Eu", "8g", 0.0896, 0.5993, 0.2494], ["Br", "2a", 0.25, 0.75, 0], ["Br", "2b", 0.25, 0.75, 0.5], ["Br", "8g", 0.0392, 0.3415, 0.3723], ["Br", "8g", 0.0417, 0.1618, 0.8896]], "relaxed_in": "r²SCAN+rVV10", "starting_structure": "a calculated one from the Materials Project"}, "values": {"filled_shells": {"Eu 5d": {"electrons_per_atom": 1.2, "centre_eV": null, "lower_mark_eV": null, "upper_mark_eV": -3.9}, "Eu 4f": {"electrons_per_atom": 7.0, "centre_eV": -0.18, "lower_mark_eV": -0.3, "upper_mark_eV": 0.0}, "Br 4p": {"electrons_per_atom": 5.4, "centre_eV": -4.68, "lower_mark_eV": -5.9, "upper_mark_eV": -3.6}}, "shares_within_0.3_eV_of_the_valence_band_top_percent": {"Eu 4f": 99, "Br 4p": 1}, "shares_within_0.3_eV_of_the_conduction_band_bottom_percent": {"Eu 5d": 86, "Br 4p": 4, "Eu 4f": 2, "the rest": 8}, "shares_of_the_highest_filled_state_percent": {"Eu 4f": 98, "Br 4p": 2, "Eu 5d": 1}, "shares_of_the_lowest_empty_state_percent": {"Eu 5d": 85, "Eu 4f": 4, "Br 4p": 2, "the rest": 8}, "other_spins_edge_below_the_valence_band_top_eV": 3.27, "other_spins_edge_above_the_conduction_band_bottom_eV": 0.51, "top_and_bottom_have_opposite_spins": false}, "ground_state": {"method": "r²SCAN+rVV10", "program": "our DFT code", "energy_above_hull_meV_per_atom": 0, "magnetic_order": "ferromagnetic"}, "notes_on_the_results": {"notes": ["Part of Eu 5d lies far down, among the s bands, which pull its lower mark down to −16.7 eV, and can pull its centre too, which comes out at −6.86 eV, so neither is given as a value."]}, "run_times": {"this_property": ["Our DFT code, r²SCAN+rVV10 single point with density of states (30 atoms, 36 k-points, 200-point k-mesh for the density of states, spin-polarised): 2.9 min on 16 vCPUs (AMD EPYC)."]}}